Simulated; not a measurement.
{"formula": "MnRh4Ge2", "space_group": "R-3m", "property": "plasma frequency and Fermi velocity", "method": {"name": "r²SCAN", "program": "The DFT code and BoltzTraP2 26.3.1", "known_error": "In our tests on 28 metals, its plasma frequencies missed the measured ones by 13% in the median and were mostly too high, most of all in the magnets Fe and FeSn, at 1.7 and 2.6 times the measured."}, "notes": ["BoltzTraP2 interpolated the bands from 299 irreducible k-points. The sums over the Fermi surface are at 300 K, without spin–orbit coupling. The plasma frequency is Drude's, unscreened. All electrons are taken to have one mean free path λ, which isn't calculated. Correlations that make electrons heavier are left out.", "These are the figures of the magnetic order that is given, and can change much with that order.", "The remaining notes are on the crystal's structure and ground state.", "r²SCAN can give a metal moments that are too large, or that the real one lacks, and can choose the wrong order."], "structure": {"cell": {"a": 4.153, "c": 20.403}, "sites": [["Mn", "3a", 0, 0, 0], ["Rh", "6c", 0, 0, 0.1257], ["Rh", "6c", 0, 0, 0.3764], ["Ge", "6c", 0, 0, 0.2466]], "relaxed_in": "r²SCAN", "starting_structure": "a calculated one from the Alexandria database"}, "values": {"plasma_frequency_eV": 4.01, "rms_fermi_velocity_1e5_m_per_s": 5.39, "resistivity_times_mean_free_path_1e-16_ohm_m2": 17.2, "lowest_plasma_frequency_eV": 2.49, "highest_plasma_frequency_eV": 4.58, "resistivity_times_mean_free_path_along_best_axis_1e-16_ohm_m2": 13.4, "resistivity_times_mean_free_path_along_worst_axis_1e-16_ohm_m2": 39.5}, "ground_state": {"method": "r²SCAN", "program": "dft", "energy_above_hull_meV_per_atom": 6, "magnetic_order": "antiferromagnetic"}, "notes_on_the_results": {"notes": ["The plasma frequency is 4.58 eV in the ab plane and 2.49 along c, with a root mean square of 4.01. On their own k-mesh, these sums have 0.31 states per eV and atom at the Fermi level.", "The resistivity times λ is 13.4 × 10⁻¹⁶ Ω m² in the ab plane and 39.5 along c, with a harmonic mean of 17.2."]}, "run_times": {"this_property": ["r²SCAN single point with band energies, 5 runs (14 atoms, 432 k-points, spin-polarised): from 11 s (bands at 49 k-points) to 50 s (bands at 320 k-points) on 16 vCPUs (AMD EPYC), summing to 2.9 min.", "BoltzTraP2, band interpolation and Boltzmann transport, 3 runs (14 atoms, 16 bands): from 8 s (111 irreducible k-points) to 11 s (299 irreducible k-points) on 4 vCPUs (AMD EPYC), summing to 28 s.", "Together these used 48 vCPU-minutes."]}}